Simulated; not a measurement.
{"formula": "MgNbTeO6", "space_group": "P-31c", "property": "relaxed structure and formation energy", "method": {"name": "r²SCAN", "program": "dft", "known_error": "On oxides and halides in our tests, it missed measured formation enthalpies by 0.07 eV per atom and volumes by 1% on average. Its competing phases and elements may have used any of our builds. Put on one zero, their energies agreed within 0.13 meV per atom in nine of ten, but about one magnetic run in fifty ended in another state."}, "notes": ["A learned potential took the relaxation's first steps, and DFT finished it. No distortion of lower symmetry was looked for, except any that an order of spins or orbitals brings, so the crystal may be unstable against one.", "The values with spin–orbit coupling rest on a further run, with no atom moved and the spins started along c. All the others leave it out.", "The hull is built from a list of measured and predicted phases of these elements, in the same method. Most of those were relaxed by a learned potential and then loosely by DFT, which in a few left the potential's cell as it was.", "In our tests the cohesive energies of 22 transition metals missed by 0.4 eV per atom on average, and a compound carries its elements' errors in proportion.", "The formation energy is relative to hcp Mg, bcc Nb, trigonal Te and O₂ molecules.", "Our list of phases has no other structure of this formula, so none was compared.", "Without a U, r²SCAN can turn an insulating oxide or halide with moments into a metal.", "r²SCAN can give a metal moments that are too large, or that the real one lacks, and can choose the wrong order."], "caution": "Some of these results are doubtful; see the notes after them.", "values": {"formation_energy_eV_per_atom": -2.051, "energy_above_hull_meV_per_atom": 213, "cohesive_energy_eV_per_atom": 5.1, "band_gap_eV": 0.0, "states_at_fermi_level_per_eV_per_atom": 0.09, "unenhanced_sommerfeld_coefficient_mJ_per_K2_per_mol_of_atoms": 0.2, "density_g_per_cm3": 5.26, "volume_Å3_per_atom": 11.95, "magnetic_order": "ferromagnetic", "kind_of_order_is_decided_in_this_method": false, "net_moment_μB_per_formula_unit": 0.99, "formation_energy_with_spin_orbit_eV_per_atom": -2.043, "band_gap_with_spin_orbit_eV": 0.0, "states_at_fermi_level_with_spin_orbit_per_eV_per_atom": 0.09, "dimensions_of_bonding": 3, "is_polar": false, "nearest_neighbours_Å": {"Nb–O": 2.01, "Te–O": 2.02, "Mg–O": 2.18}, "neighbours": {"Mg": "6 O at 2.18 Å [MgO₆ octahedron, angles 87 to 93°]", "Nb": "6 O at 2.01 Å [NbO₆ octahedron, angles 82 to 95°]", "Te": "6 O at 2.02 Å [TeO₆ octahedron, angles 82 to 95°]", "O": "1 Nb at 2.01 Å, 1 Te at 2.02 Å and 1 Mg at 2.18 Å"}, "shortest_distances_of_other_pairs_Å": {"Mg–Nb": 3.78}, "lowest_mixture_of_other_formulas": [{"formula": "MgNb2O6", "space_group": "Pbcn", "share_of_atoms": 0.5, "formation_energy_eV_per_atom": -2.993, "structure_is_from": "the Materials Project"}, {"formula": "MgTeO4", "space_group": "P2/c", "share_of_atoms": 0.333, "formation_energy_eV_per_atom": -1.775, "structure_is_from": "the Materials Project"}, {"formula": "TeO2", "space_group": "P4_32_12", "share_of_atoms": 0.167, "formation_energy_eV_per_atom": -1.056, "structure_is_from": "the Materials Project"}], "energy_above_that_mixture_meV_per_atom": 213}, "structure": {"cell": {"a": 5.266, "c": 8.958}, "sites": [["Mg", "2b", 0, 0, 0], ["Nb", "2c", "1/3", "2/3", 0.25], ["Te", "2d", "2/3", "1/3", 0.25], ["O", "12i", 0.002, 0.3494, 0.1324]], "relaxed_in": "r²SCAN", "before_relaxation": {"source": "a calculated one from the Alexandria database", "space_group": "P-31c", "cell": {"a": 5.329, "c": 9.121}, "sites": [["Mg", "2b", 0, 0, 0], ["Nb", "2c", "1/3", "2/3", 0.25], ["Te", "2d", "2/3", "1/3", 0.25], ["O", "12i", 0.0023, 0.3493, 0.1323]]}}, "notes_on_the_results": {"notes": ["The states at the Fermi level are averaged over about 0.1 eV. Its bands overlap so little that this average may be what gives it most of them, so they and the Sommerfeld coefficient are only rough.", "Through its 6 O, Mg shares corners with 6 Nb and 6 Te. Through its 6 O, Nb shares edges with 3 Te, and corners with 6 Mg. Through its 6 O, Te shares edges with 3 Nb, and corners with 6 Mg.", "The magnetic order is undecided, since the lowest states are too close to rank with confidence.", "The Nb ions lie on a symmetry axis and, by a rough count from the net moment, may have their d level partly filled, and no run started from a Jahn–Teller distortion that alternates from ion to ion. So r²SCAN could have missed a gap that needs such a distortion, or an order of the orbitals or charges.", "It has no gap, as the valence and conduction bands overlap, by at least 0.03 eV.", "With spin–orbit coupling it has no gap, as the valence and conduction bands, of both spins together, overlap by at least 0.04 eV. Without it there is none, as they overlap by at least 0.03 eV. The two overlaps come from different k-points, so a change in them needn't all be the coupling's.", "By the formula's charges, its Te has a partly filled s shell, so in the real crystal those ions may split into two valences, and have no moments. In our tests the lowest forms of BaBiO₃, SrBiO₃ and BiO₂ had two Bi sites and no moments."]}, "run_times": {"relaxation_and_ground_state": ["The learned potential PET-MAD, first guess at the structure, which DFT may not use (18 atoms): 10 s on 4 vCPUs (AMD EPYC).", "r²SCAN single point, 2 runs (18 atoms): 13 s (196 k-points, light settings) and 14 s (48 k-points, spin-polarised) on 4 vCPUs (Intel Xeon).", "r²SCAN single point, 9 runs (spin-polarised): from 5 s (18 atoms, 196 k-points, light settings) to 37 s (18 atoms, 600 k-points) on 16 vCPUs, summing to 2.5 min.", "r²SCAN relaxation (18 atoms, 245 k-points, spin-polarised, 6 steps): 40 s on 16 vCPUs (Intel Xeon).", "r²SCAN single point with band energies, 4 runs (18 atoms, 600 k-points, spin-polarised): from 14 s (bands at 27 k-points) to 38 s (bands at 151 k-points) on 16 vCPUs, summing to 1.8 min.", "r²SCAN single point with density of states (18 atoms, 144 k-points, 1,152-point k-mesh for the density of states, spin-polarised): 46 s on 16 vCPUs (Intel Xeon).", "r²SCAN+SOC single point with density of states (18 atoms, 144 k-points, 1,152-point k-mesh for the density of states): 84 s on 16 vCPUs (Intel Xeon).", "r²SCAN+SOC single point with band energies (18 atoms, 144 k-points, bands at 18 k-points): 25 s on 16 vCPUs (Intel Xeon).", "Together these used 2.1 vCPU-hours."]}}